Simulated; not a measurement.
{"formula": "Y2Pd2Zn3", "space_group": "C2/m", "property": "electric field gradients and quadrupole couplings", "method": {"name": "r²SCAN", "program": "our DFT code", "known_error": "In our tests on 74 crystals, 83 quadrupole couplings of various elements lay typically 10% from the measured ones, and within 25% four times in five, though small ones can be far off."}, "notes": ["The gradients are for atoms at rest. Vzz is the tensor's principal value of largest size. A coupling is the size of eQVzz/h, for the isotope's tabulated quadrupole moment Q (Stone, IAEA, INDC(NDS)-0833, 2021). A site's number counts its element's sites in the structure's order.", "The gradient at Pd is what is left of large parts that cancel. In our repeats of gradients over 0.3 × 10²¹ V/m² that passed our other checks, our DFT code's and VASP's sizes differed by over a quarter at 3 of 36 sites of Pd and 12 of 55 of Pt."], "caution": "Some of these results are doubtful; see the notes after them.", "values": {"sites": {"Y": {"Vzz_1e21_V_per_m2": -3.59, "asymmetry": 0.24}, "Pd": {"Vzz_1e21_V_per_m2": 11.4, "asymmetry": 0.29, "isotope": "105Pd", "quadrupole_coupling_size_MHz": 182, "highest_NQR_line_MHz": 53.7}, "Zn1": {"Vzz_1e21_V_per_m2": 8.65, "asymmetry": 0.29, "Vzz_axis": "at 88° to its shortest bond (to Pd)", "isotope": "67Zn", "quadrupole_coupling_size_MHz": 25.5, "highest_NQR_line_MHz": 7.53}, "Zn2": {"Vzz_1e21_V_per_m2": -2.1, "asymmetry": 0.31, "Vzz_axis": "towards a neighbouring Zn", "isotope": "67Zn", "quadrupole_coupling_size_MHz": 6.2, "highest_NQR_line_MHz": 1.83}}}, "structure": {"cell": {"a": 9.653, "b": 4.243, "c": 6.894, "beta": 111.82}, "sites": [["Y", "4i", 0.3553, 0, 0.2356], ["Pd", "4i", 0.3603, 0, 0.7966], ["Zn", "2a", 0, 0, 0], ["Zn", "4i", 0.123, 0, 0.4364]], "relaxed_in": "r²SCAN", "starting_structure": "a calculated one from the Alexandria database"}, "ground_state": {"method": "r²SCAN", "program": "our DFT code", "energy_above_hull_meV_per_atom": 20, "magnetic_order": "none"}, "notes_on_the_results": {"notes": ["At Y and Pd, a coarser mesh of k-points may change the gradient by up to a quarter, or by 0.04 × 10²¹ V/m² where it is small."]}, "run_times": {"this_property": ["Our DFT code, r²SCAN single point with electric field gradients, 2 runs (7 atoms): 16 s (1,470 k-points) and 36 s (3,159 k-points) on 16 vCPUs (AMD EPYC)."]}}